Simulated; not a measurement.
{"formula": "MnMoO4", "space_group": "P2/c", "property": "altermagnetism and spin splitting", "method": {"name": "r²SCAN+U (U = 1.7 eV on Mn and 2.7 eV on Mo)", "program": "dft", "known_error": "Its classing of a given order agreed with a second analysis for all 137 antiferromagnets in our tests, so it is as sure as the calculated order and structure."}, "notes": ["The remaining notes are on the crystal's structure and ground state.", "In our tests on oxides of divalent Mn or Ni, the gap in r²SCAN with a U was mostly too narrow, by up to 1.8 eV.", "r²SCAN+U can choose the wrong magnetic order, or give one to a crystal that really has none."], "values": {"is_altermagnet": false, "largest_spin_moment_within_a_sphere_μB": 4.11}, "structure": {"cell": {"a": 4.804, "b": 5.764, "c": 4.959, "beta": 90.62}, "sites": [["Mn", "2e", 0, 0.1868, 0.25], ["Mo", "2f", 0.5, 0.6864, 0.25], ["O", "4g", 0.2481, 0.1242, 0.6015], ["O", "4g", 0.2874, 0.3967, 0.0542]], "relaxed_in": "r²SCAN+U (U = 1.7 eV on Mn and 2.7 eV on Mo)", "starting_structure": "a calculated one from the Materials Project"}, "ground_state": {"method": "r²SCAN+U", "program": "dft", "energy_above_hull_meV_per_atom": 0, "magnetic_order": "antiferromagnetic"}, "notes_on_the_results": {"notes": ["In the calculated order, spins are parallel out to 4.38 Å, and opposed in all of the Mn–Mn pairs at 4.80 Å and in none at 4.96 Å. The real crystal's pattern can be another.", "It isn't an altermagnet, since a translation takes one spin's atoms to the other's, which makes the two spins' bands the same at every k-point. None of the orders that were searched is one."]}}